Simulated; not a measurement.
{"formula": "Rb2VO3", "space_group": "Cmcm", "property": "refractive index and optical absorption", "method": {"name": "r²SCAN+U by independent particles, moved to HSE06's gap, without excitons, local fields, phonons or spin–orbit coupling", "program": "dft", "known_error": "We have no test on magnets, and in our tests on 54 other crystals with direct gaps over 1.2 eV, it missed the refractive index measured below the gap by 3% on average."}, "notes": ["In a magnet one shift for all transitions is crude, and those within an ion's own shell, which colour many such crystals, are missing.", "The onsets share the error of HSE06's gap. In our tests on seven magnetic oxides of Ti or V, HSE06's gap was 0.9 to 2.2 eV wider than the measured one.", "Coordinates of k are in the reciprocal axes of the conventional cell.", "The remaining notes are on the crystal's structure and ground state.", "r²SCAN+U can choose the wrong magnetic order, or give one to a crystal that really has none.", "A U can give moments to a compound with one d electron that really has none, as it does the metal SrVO₃, and VO₂, whose ions really pair."], "caution": "The crystal's structure or ground state is in some doubt; see the notes after the results.", "structure": {"cell": {"a": 10.349, "b": 7.274, "c": 5.429}, "sites": [["Rb", "8g", 0.1639, 0.1536, 0.25], ["V", "4c", 0, 0.5868, 0.25], ["O", "4c", 0, 0.8222, 0.25], ["O", "8e", 0.3815, 0, 0]], "relaxed_in": "r²SCAN+U (U = 1 eV on V)", "starting_structure": "a calculated one from the Open Quantum Materials Database"}, "values": {"refractive_index_at_long_wavelengths": 1.82, "electronic_permittivity": 3.33, "refractive_index_at_589_nm": 1.86, "refractive_index_at_589_nm_by_polarisation": {"along a": 1.79, "along b": 1.88, "along c": 1.92}, "birefringence_at_long_wavelengths": 0.101, "birefringence_at_589_nm": 0.128, "abbe_number": 27, "onset_of_direct_absorption_at_1_per_μm_eV": 3.83, "onset_above_band_gap_eV": 0.36, "onset_of_direct_absorption_at_10_per_μm_eV": 3.89, "direct_absorption_at_589_nm_per_μm": 0, "efficiency_of_an_ideal_solar_cell_0.5_μm_thick_by_direct_absorption_percent": 0.3}, "ground_state": {"method": "r²SCAN+U", "program": "dft", "energy_above_hull_meV_per_atom": 20, "magnetic_order": "ferromagnetic", "kind_of_order_is_decided_in_this_method": false}, "notes_on_the_results": {"notes": ["Every transition is moved up by 1.62 eV, which makes the least direct gap 3.57 eV, as in HSE06. The band gap in HSE06 is 3.47 eV, and without phonons nothing is absorbed between the two.", "The transition across r²SCAN+U's least direct gap, at the zone-boundary point k = (1, 0, 0), is forbidden or nearly so: its Kane energy 2|p|²/m is under 0.01 eV. The first transition at that point whose mean Kane energy is 1 eV or more lies 1.87 eV higher.", "The polarisations' onsets lie close together: their spread, from where one reaches 1 per μm to where all do, is 0.06 eV.", "Up to 11 eV, the mean ε₂, smoothed by 0.1 eV, has 6 peaks, of which the lowest in energy and the most prominent are 1.6 at 4.0 eV, 3.1 at 7.6 eV, 4.5 at 8.4 eV and 4.4 at 9.3 eV.", "The remaining notes are on the crystal's structure and ground state.", "The magnetic order is undecided, since the lowest states are too close to rank with confidence.", "The gap depends on the order: in r²SCAN+U and on the same k-points, another state, with opposed spins and no net moment, has a gap that is 0.06 eV wider."]}, "run_times": {"this_property": ["HSE06 single point with band energies (12 atoms, 36 k-points, bands at 7 k-points, spin-polarised): 77 s on 16 vCPUs (Intel Xeon).", "r²SCAN+U single point with independent-particle optics (12 atoms, 192 k-points, 96-point k-mesh for the optics, 102 bands, k·p interpolation between the k-points, spin-polarised): 98 s on 4 vCPUs (Intel Xeon).", "r²SCAN+U single point with independent-particle optics (12 atoms, 192 k-points, 1 k-point for the optics, 29 empty bands, spin-polarised): 68 s on 4 vCPUs (Intel Xeon).", "Together these used 32 vCPU-minutes."]}}